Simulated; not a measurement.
{"formula": "Rh2SbO6", "space_group": "P4_2/mnm", "property": "magnetic ordering temperature, exchange couplings and magnons", "method": {"name": "r²SCAN linear response, with a classical Monte Carlo", "program": "The DFT code and UppASD 6.0.2"}, "notes": ["These values belong to the calculated collinear order, which may well not be the real one, and another order would have others.", "The spins are turned slightly, with all the electrons free to relax, and the energy is mapped on E = −Σ J e·e over pairs of unit vectors, so a positive J favours parallel spins.", "The Curie–Weiss temperature is much rougher than an ordering temperature, and can have the wrong sign where couplings compete.", "A coupling's neighbours are the number of such pairs that an atom of its first site has, on average.", "The values leave out spin–orbit coupling.", "The remaining notes are on the crystal's structure and ground state.", "Without a U, r²SCAN can turn an insulating oxide or halide with moments into a metal.", "r²SCAN can give a metal moments that are too large, or that the real one lacks, and can choose the wrong order."], "caution": "Some of these results are doubtful; see the notes after them.", "structure": {"cell": {"a": 4.571, "c": 9.368}, "sites": [["Rh", "4e", 0, 0, 0.3322], ["Sb", "2a", 0, 0, 0], ["O", "4f", 0.3071, 0.3071, 0], ["O", "8j", 0.3063, 0.3063, 0.3341]], "relaxed_in": "r²SCAN", "starting_structure": "a calculated one from the Alexandria database"}, "values": {"curie_temperature_K": 95, "mean_field_temperature_K": 156, "curie_weiss_temperature_K": 156, "model_keeps_the_order": true, "magnon_bandwidth_meV": 382, "spin_wave_stiffness_meV_Å2": 233, "exchange_stiffness_pJ_per_m": 0.93, "mean_spins_with_what_they_induce_μB": {"Rh": 0.49}, "chief_couplings": [{"pair": "Rh–Rh", "distance_Å": 3.14, "neighbours": 1, "J_meV": 6.1}, {"pair": "Rh–Rh", "distance_Å": 3.58, "neighbours": 4, "J_meV": 9.8}, {"pair": "Rh–Rh", "distance_Å": 4.57, "neighbours": 4, "J_meV": -0.5}, {"pair": "Rh–Rh", "distance_Å": 5.55, "neighbours": 4, "J_meV": 0.9}, {"pair": "Rh–Rh", "distance_Å": 5.69, "neighbours": 4, "J_meV": -0.9}, {"pair": "Rh–Rh", "distance_Å": 5.69, "neighbours": 4, "J_meV": 0.4}, {"pair": "Rh–Rh", "distance_Å": 6.23, "neighbours": 1, "J_meV": -1.2}, {"pair": "Rh–Rh", "distance_Å": 6.46, "neighbours": 2, "J_meV": -1.2}, {"pair": "Rh–Rh", "distance_Å": 6.46, "neighbours": 2, "J_meV": 0.0}]}, "ground_state": {"method": "r²SCAN", "program": "dft", "energy_above_hull_meV_per_atom": 6, "magnetic_order": "ferromagnetic"}, "notes_on_the_results": {"notes": ["An oxide or a halide without a gap is often a false metal, whose couplings can be far from the real crystal's.", "In this calculation it is a metal.", "All of one atom's couplings add up to: Rh +40.4 meV. The model fades them out between 12 and 24 Å, and each sum is of the faded ones, though the chief couplings are given whole.", "In the model this order is stable against every small turn, so no spiral, canting or other order lies lower.", "Moments this small change their size as they turn, which the model leaves out, so the temperatures may be wrong by a factor of two or more.", "The magnons are from linear spin-wave theory without anisotropy. Their stiffness is the geometric mean of three principal values that run from 160 to 280 meV Å². The higher magnons would be broadened by the electrons' spin flips. The model holds these small moments at a fixed size, so its magnons may be far off.", "The response is on a k-mesh of 486 points, with a smearing of 0.1 eV.", "A metal's distant couplings converge slowly. In our test on 142 metals of up to 16 atoms, by the force theorem, a k-mesh 1.5 times as fine, with the couplings faded out by 36 Å, changed the mean-field temperature by a median 1%. It changed those stiffnesses and magnon speeds that we would give as values by a median 3%, and one in ten by over 14%, and it reversed the order's stability against small turns in 9 of the metals."]}, "run_times": {"this_property": ["r²SCAN single point (18 atoms, 72 k-points, spin-polarised, light settings): 11 s on 4 vCPUs (AMD EPYC).", "r²SCAN single point with exchange couplings (18 atoms, 486 k-points, spin-polarised): 6.2 min on 8 vCPUs (Intel Xeon).", "UppASD, classical Heisenberg Monte Carlo temperature scan with the model's ground state and spin waves (4 spins and 2,378 couplings per cell, supercells of some thousands of spins): 9.8 min on 2 vCPUs (AMD EPYC).", "Together these used 70 vCPU-minutes."]}}